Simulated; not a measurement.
{"formula": "RbBaSiO3(OH)", "space_group": "P2_1", "property": "electric field gradients and quadrupole couplings", "method": {"name": "r²SCAN", "program": "dft", "known_error": "In our tests on 74 crystals, 83 quadrupole couplings of various elements lay typically 10% from the measured ones, and within 25% four times in five, though small ones can be far off."}, "notes": ["The gradients are for atoms at rest. Vzz is the tensor's principal value of largest size. A coupling is the size of eQVzz/h, for the isotope's tabulated quadrupole moment Q (Stone, IAEA, INDC(NDS)-0833, 2021). A site's number counts its element's sites in the structure's order.", "Our tests had no ²H. Where water or a CH₃, NH₃ or NH₄ group turns, a measured coupling is an average, and can be far smaller.", "The remaining notes are on the crystal's structure and ground state.", "The gap in r²SCAN is typically 20 to 30% too narrow, by our tests."], "caution": "Some of these results are doubtful; see the notes after them.", "structure": {"cell": {"a": 5.906, "b": 8.149, "c": 5.964, "beta": 117.98}, "sites": [["Rb", "2a", 0.1346, 0, 0.2888], ["Ba", "2a", 0.4839, 0.2553, 0.9937], ["H", "2a", 0.0153, 0.2835, 0.4504], ["Si", "2a", 0.1947, 0.5182, 0.3779], ["O", "2a", 0.0078, 0.1694, 0.6921], ["O", "2a", 0.0095, 0.3438, 0.3023], ["O", "2a", 0.3464, 0.5141, 0.2118], ["O", "2a", 0.3822, 0.5079, 0.6818]], "relaxed_in": "r²SCAN", "starting_structure": "a calculated one from the Materials Project"}, "values": {"sites": {"Rb": {"Vzz_1e21_V_per_m2": 4.22, "asymmetry": 1.0, "isotope": "87Rb", "quadrupole_coupling_size_MHz": 13.6, "highest_NQR_line_MHz": 7.86}, "Ba": {"Vzz_1e21_V_per_m2": -13.6, "asymmetry": 0.58, "isotope": "137Ba", "quadrupole_coupling_size_MHz": 77.8, "highest_NQR_line_MHz": 41.0}, "H": {"Vzz_1e21_V_per_m2": 2.77, "asymmetry": 0.07, "isotope": "2H", "quadrupole_coupling_size_MHz": 0.191, "highest_NQR_line_MHz": 0.147}, "Si": {"Vzz_1e21_V_per_m2": 4.02, "asymmetry": 0.29}, "O1": {"Vzz_1e21_V_per_m2": 4.25, "asymmetry": 0.43, "isotope": "17O", "quadrupole_coupling_size_MHz": 2.63, "highest_NQR_line_MHz": 0.763}, "O2": {"Vzz_1e21_V_per_m2": 10.8, "asymmetry": 0.6, "isotope": "17O", "quadrupole_coupling_size_MHz": 6.71, "highest_NQR_line_MHz": 1.9}, "O3": {"Vzz_1e21_V_per_m2": 4.05, "asymmetry": 0.15, "isotope": "17O", "quadrupole_coupling_size_MHz": 2.5, "highest_NQR_line_MHz": 0.748}, "O4": {"Vzz_1e21_V_per_m2": 4.1, "asymmetry": 0.16, "isotope": "17O", "quadrupole_coupling_size_MHz": 2.54, "highest_NQR_line_MHz": 0.757}}}, "ground_state": {"method": "r²SCAN", "program": "dft", "energy_above_hull_meV_per_atom": 26, "magnetic_order": "none"}, "notes_on_the_results": {"notes": ["Where the asymmetry is near 1, Vzz's sign and axis say little."]}, "run_times": {"this_property": ["r²SCAN single point with electric field gradients (16 atoms, 144 k-points): 11 s on 16 vCPUs (Intel Xeon)."]}}